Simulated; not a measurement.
{"formula": "Hf", "space_group": "P6_3/mmc", "property": "sound speeds, the Debye temperature, and rough estimates of the thermal conductivity", "method": {"name": "Christoffel's equation for sound, starting from the crystal as relaxed in BEEF-vdW", "program": "VASP 6.6.1", "run_in": "BEEF-vdW", "by_quantity": ["Debye temperature, longitudinal speed of sound, transverse speed of sound: BEEF-vdW, from the elastic constants"], "in_general": "The elastic constants, from strained cells in the ground state's own method, give the speeds and the Debye temperature. Cahill's model gives the conductivity of a glass, and Slack's formula a rough one for the crystal, with no scattering calculated and the anharmonicity guessed from Poisson's ratio. In our test on 51 measured crystals, with r²SCAN's elastic constants, Slack's was typically off by a factor of 2.6, either way. The ground state's own program gives the stresses. Our own scripts fit the elastic constants to them, and apply the published formulas."}, "structure": {"cell": {"a": 3.202, "c": 5.067}, "sites": [["Hf", "2c", "1/3", "2/3", 0.25]], "relaxed_in": "BEEF-vdW", "starting_structure": "a measured one from the Crystallography Open Database"}, "values": {"longitudinal_sound_speed_of_a_polycrystal_in_km/s": 3.79, "shear_sound_speed_of_a_polycrystal_in_km/s": 2.1, "Debye_mean_of_the_sound_speeds_in_km/s": 2.34, "highest_sound_speed_in_any_direction_in_km/s": 3.92, "lowest_sound_speed_in_any_direction_in_km/s": 2.05, "acoustic_impedance_of_a_polycrystal_in_MRayl": 49.9, "Debye_temperature_from_the_elastic_constants_in_K": 246, "least_lattice_thermal_conductivity_at_300_K_by_Cahill's_model_in_W/(m_K)": 0.53, "lattice_thermal_conductivity_at_300_K_by_Slack's_formula_in_W/(m_K)": null}, "notes_on_the_results": {"notes": ["Sound, from the elastic constants by VASP's BEEF-vdW: in a polycrystal 3.79 km/s lengthwise and 2.10 in shear, from a bulk modulus of 112 GPa, a shear modulus of 58.0 GPa and a density of 13.18 g/cm³. Its acoustic impedance is 49.9 MRayl.", "The three waves' speeds in km/s are 3.78, 2.08 and 2.05 along a; 3.92, 2.05 and 2.05 along c. Over all directions they range from 2.05 to 3.92.", "Debye temperature: 246 K, from a mean speed of 2.34 km/s, which is over the single crystal's directions and weights the slowest waves most.", "Cahill's model gives 0.53 W/(m K) at 300 K for the conductivity that its lattice would have as a glass, which is roughly the least that it could have.", "In BEEF-vdW it is a metal, whose electrons carry and scatter heat, so Slack's estimate is left out."]}, "run_times": {"this_calculation": ["The learned potential PET-OMat, finite-difference Hessian to precondition DFT's relaxation, 4 runs (2 atoms): 1 to 10 s each on 4 vCPUs (AMD EPYC), summing to 21 s.", "VASP, BEEF-vdW relaxation in a fixed cell for the elastic constants, 4 runs (2 atoms, 10,000 k-points): from 68 s (1 step) to 11 min (3 steps) on 16 vCPUs, summing to 23 min.", "Together these used 6.1 vCPU-hours."]}}